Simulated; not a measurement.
{"formula": "In2GeS", "space_group": "I-42d", "property": "electric field gradients and quadrupole couplings", "method": {"name": "r²SCAN+rVV10", "program": "dft", "known_error": "In our tests on 74 crystals, 83 quadrupole couplings of various elements lay typically 10% from the measured ones, and within 25% four times in five, though small ones can be far off."}, "notes": ["The gradients are for atoms at rest. Vzz is the tensor's principal value of largest size. A coupling is the size of eQVzz/h, for the isotope's tabulated quadrupole moment Q (Stone, IAEA, INDC(NDS)-0833, 2021).", "Spin–orbit coupling is left out, which can move the gradients at and beside In. In our tests it moved some heavy elements' by next to nothing, and Bi's in Bi₂Se₃ by over half."], "caution": "The crystal's structure or ground state is in some doubt; see the notes after the results.", "values": {"sites": {"In": {"Vzz_1e21_V_per_m2": -22.5, "asymmetry": 0.37, "Vzz_axis": "at 34° to its shortest bond (to Ge)", "isotope": "115In", "quadrupole_coupling_size_MHz": 421, "highest_NQR_line_MHz": 69.3}, "Ge": {"Vzz_1e21_V_per_m2": -0.71, "asymmetry": 0.0, "isotope": "73Ge", "quadrupole_coupling_size_MHz": 3.36, "highest_NQR_line_MHz": 0.56}, "S": {"Vzz_1e21_V_per_m2": 1.29, "asymmetry": 0.0, "isotope": "33S", "quadrupole_coupling_size_MHz": 2.16, "highest_NQR_line_MHz": 1.08}}}, "structure": {"cell": {"a": 5.979, "c": 12.264}, "sites": [["In", "8d", 0.2425, 0.25, 0.125], ["Ge", "4a", 0, 0, 0], ["S", "4b", 0, 0, 0.5]], "relaxed_in": "r²SCAN+rVV10", "starting_structure": "a calculated one from the Alexandria database"}, "ground_state": {"method": "r²SCAN+rVV10", "program": "dft", "energy_above_hull_meV_per_atom": 33, "magnetic_order": "none"}, "notes_on_the_results": {"notes": ["By Löwdin's projections, In's p orbital along the axis of Vzz holds 0.68 electrons, and the two across it 0.45 each on average. These counts move charge from anions to cations, so they compare only between sites with like neighbours, and to about 0.03 electron. In our tests such counts followed large changes of a gradient, but not always those of about 10%.", "The remaining notes are on the crystal's structure and ground state.", "In r²SCAN+rVV10, a gap as narrow as this crystal's is often half the real one, or less."]}, "run_times": {"this_property": ["r²SCAN+rVV10 single point with electric field gradients (8 atoms, 200 k-points): 21 s on 4 vCPUs (AMD EPYC).", "r²SCAN+rVV10 single point (8 atoms, 200 k-points): 24 s on 4 vCPUs (AMD EPYC).", "Together these used 3.0 vCPU-minutes."]}}